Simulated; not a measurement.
{"formula": "Ac3CrN5", "space_group": "I4/mcm", "property": "band gap", "method": {"name": "HSE06, without phonons or spin–orbit coupling, but for the values that name the coupling", "program": "dft", "known_error": "In our tests on eight compounds of Cr, Fe, Co or Ni without moments, HSE06's gap was always wider than the measured one, by 0.5 to 2.3 eV, about as much as it lay above plain r²SCAN's."}, "notes": ["The change that spin–orbit coupling makes to the gap is from HSE06 made self-consistent with it.", "Coordinates of k are in the reciprocal axes of the conventional cell."], "values": {"band_gap_eV": 1.24, "gap_type": "direct", "valence_top_at": "zone-boundary point k = (0, 0, 1)", "conduction_bottom_at": "zone-boundary point k = (0, 0, 1)", "least_direct_gap_eV": 1.24, "band_gap_with_spin_orbit_eV": 1.01, "gap_type_with_spin_orbit": "indirect", "least_direct_gap_with_spin_orbit_eV": 1.07}, "structure": {"cell": {"a": 7.134, "c": 11.48}, "sites": [["Cr", "4b", 0, 0.5, 0.25], ["Ac", "4a", 0, 0, 0.25], ["Ac", "8h", 0.1757, 0.6757, 0], ["N", "4c", 0, 0, 0], ["N", "16l", 0.1369, 0.6369, 0.3411]], "relaxed_in": "r²SCAN", "starting_structure": "a calculated one from the Alexandria database"}, "ground_state": {"method": "r²SCAN", "program": "dft", "energy_above_hull_meV_per_atom": 0, "band_gap_eV": 0.61, "band_gap_with_spin_orbit_eV": 0.41, "magnetic_order": "none"}, "notes_on_the_results": {"notes": ["The valence bands are as high at Γ, to within 0.01 eV."]}, "run_times": {"this_property": ["HSE06 single point with band energies, 2 runs (18 atoms): 15 s (16 k-points, bands at 1 k-point) and 29 s (32 k-points, bands at 2 k-points) on 32 vCPUs (Intel Xeon).", "HSE06+SOC single point with band energies (18 atoms, 16 k-points, bands at 1 k-point): 18 min on 32 vCPUs (Intel Xeon).", "Together these used 9.8 vCPU-hours."]}}